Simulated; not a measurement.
{"layers_of": "NH2", "formula": "H2N", "series": "Only the coverage changes.", "face": "TaSi₂(10-12)", "about": "Part of a network of reactions for the thermal atomic layer deposition of TaSi2 on itself. The slab was cut from the crystal at rev-vdW-DF2's lattice (a = 4.800, c = 6.586 Å), and is 7.6 Å thick, with its lowest 52% of atoms held and Si outermost. In rev-vdW-DF2 it had the lowest surface energy of 24 endings of 6 low-index faces that aren't polar, each in its smallest cell, at chemical potentials midway between those of the film's equilibria with its two neighbouring solids. In rev-vdW-DF2's tests of this slab with Cl, CO and an adatom, a finer k-mesh than the energies' moved an energy of adsorption by up to 0.009 eV (0.6%), a wider cell (where the site was the same) by 0.01 eV (0.7%), and more held layers by 0.06 eV (3.8%), where the percentages are of those energies' mean size.", "method": "Plane-wave PAW DFT in our DFT code. rev-vdW-DF2 made the structures and vibrations, from starts that learned potentials proposed, and r²SCAN+rVV10, optB88-vdW and RPBE are single points on those structures. optB88-vdW is close kin to rev-vdW-DF2, so their agreement shows little. RPBE has no dispersion, so it binds large fragments too weakly, to the slab and to each other. A star marks what is adsorbed. Energies are electronic, with no zero-point energy unless they say so. PET-MAD ran with D3 dispersion. The slab is Ta27Si60, with its lowest 45 atoms held, in a cell of 1.53 nm² by 25 Å, with a dipole correction. Its k-mesh is 2×2 shifted for structures and 3×3 shifted for energies, which are extrapolated from a Gaussian smearing of 0.2 eV. Each energy had a search for lower electronic states. rev-vdW-DF2's also tested for a magnet, and the other methods have spin only where it found one. Each layer is the lowest that was found with every copy whole and touching the slab, and with no atom of the slab over about 1.8 Å from its site. It has to repeat with the cell, so an order that doesn't fit is missed. Copies may not come within bonding distance, of about 1.25 single bonds, except by metal, Si or B atoms, or as bare P. Nothing here tests a layer against breaking up, or against a compound of the film.", "known_errors": ["Against 9 binding energies of H, O and small molecules on Ru, Rh and Ir, derived from measurements, the mean absolute error was 0.33 eV (29% of the mean size) in rev-vdW-DF2, 0.49 (43%) in r²SCAN+rVV10, 0.33 (29%) in optB88-vdW and 0.29 (25%) in RPBE. In rev-vdW-DF2, all of them were too strong. RPBE's error is mostly that of NH₃ and two alkanes, which it binds too weakly or not at all. In rev-vdW-DF2, 7 differences between them of over 0.2 eV (0.61 on average) were 25% off, and 100% had the right sign. So rev-vdW-DF2 missed our pass mark (0.2 eV and 25%, with differences under 50% off and 85% right in sign). Trends between faces are barely tested. No measured case had a halogen, a precursor or a large ligand, or was on Mo or a compound.", "Against the 7 densest layers seen in vacuum on Ru and Rh, the mean absolute error was 0.10 of a layer (17% of the mean size) in rev-vdW-DF2, 0.14 (23%) in r²SCAN+rVV10, 0.10 (17%) in optB88-vdW and 0.08 (14%) in RPBE. Ours end where one more molecule binds by under 30 kT, partly at assumed temperatures, and Cl's and Br's were 56% and 31% too dense in rev-vdW-DF2, though slow sticking may limit the measured ones. Against 2 measured falls of binding with coverage on Ru, the mean absolute error was 0.18 eV (41% of the mean size) in rev-vdW-DF2, 0.15 (34%) in r²SCAN+rVV10, 0.18 (40%) in optB88-vdW and 0.07 (16%) in RPBE. So rev-vdW-DF2 met our pass mark (20% in the layers, and 0.2 eV and 50% in the falls). No measured case was of a large ligand, or on Mo or a compound.", "For 42 random fragments and faces, a search twice as long from another seed differed by 0.010 eV a copy on average over 216 counts (4% of their mean change with coverage), and 0.24 at worst, where no atom of the slab had moved by over 0.8 Å. Where one had, it was 0.037 eV a copy on average over 69 counts (11% of their mean change with coverage), and 0.23 at worst.", "In 54 random cases with no spin in the narrower cells, VASP's r²SCAN+rVV10 gave the changes in a copy's mean energy with coverage within 0.011 eV of this program's on average (2.4% of their mean size), and 0.05 eV at worst."], "search": "At each count the learned potential PET-MAD began 80 to 96 relaxations, of ordered and random arrangements and of changes to the lowest. Another learned potential also ranked the lowest, with short anneals. DFT relaxed up to 4 of each count, and a lower one may exist.", "reaction": "NH3(g) → NH2* + 0.5 H2(g)", "how_to_read": "A further copy's energy is the mean for those added since the row before. Structures have z from the clean slab's highest atom. Distances between copies leave out H. Only the last listed copy vibrates, with everything else still, and it needn't be a typical one.", "clean_face_in_rev-vdW-DF2": {"sides_Å": [[14.3, 0.0], [-4.64, 10.68]], "repeats_of_its_smallest_cell": 3, "work_function_eV": 4.94, "highest_atoms_Å": "Si 5.92 6.02 -2.36; Si 2.70 2.46 -2.36; Si 9.14 9.58 -2.36; Si 8.87 4.92 -1.91; Si 5.65 1.36 -1.91; Si -2.21 8.48 -1.91; Si 10.40 1.93 -1.41; Si 2.54 9.04 -1.41; Si -0.68 5.49 -1.41; Ta 6.73 8.53 -1.60; Ta 3.51 4.97 -1.60; Ta 0.29 1.41 -1.60; Ta 6.55 3.79 -1.23; Ta 3.32 0.23 -1.23; Ta 9.77 7.35 -1.23; Ta 7.91 0.91 -0.78; Ta 0.05 8.03 -0.78; Ta 11.13 4.47 -0.78; Si 12.21 0.26 -0.68; Si 4.35 7.38 -0.68; Si 1.12 3.83 -0.68; Si 7.38 6.23 -0.38; Si 4.16 2.67 -0.38; Si -3.71 9.79 -0.38; Si 4.90 9.77 -0.04; Si 1.68 6.21 -0.05; Si 12.76 2.65 -0.04; Si 8.87 3.31 0.00; Si 1.00 10.43 0.00; Si -2.22 6.87 0.00"}, "layers": [{"copies": 1, "per_nm²": 0.7, "each_further_copy_eV": {"rev-vdW-DF2": -1.23, "r²SCAN+rVV10": -1.36, "optB88-vdW": -1.24, "RPBE": -0.74, "range": "0.62 eV, 54% of their mean size (0.13 eV without RPBE)", "signs": "agree"}, "in_rev-vdW-DF2": {"copies_by_their_bonds": {"N to 1 Si and 1 Ta": 1}, "bonds_to_the_slab_Å": {"N–Si": "1.82", "N–Ta": "2.30"}, "mean_bader_charge_e": -0.7, "work_function_eV": 4.51, "largest_move_of_a_slab_atom_Å": 0.19, "the_last_copy's_wavenumbers_cm-1": "180 334 539 577 760 786 1497 3361 3451", "structure_Å": "N 9.84 4.07 1.10; H 10.28 3.49 1.82; H 9.45 4.91 1.54"}}, {"copies": 3, "per_nm²": 2.0, "each_further_copy_eV": {"rev-vdW-DF2": -1.16, "r²SCAN+rVV10": -1.29, "optB88-vdW": -1.17, "RPBE": -0.68, "range": "0.61 eV, 57% of their mean size (0.13 eV without RPBE)", "signs": "agree"}, "mean_of_all_copies_eV": {"rev-vdW-DF2": -1.18, "r²SCAN+rVV10": -1.31, "optB88-vdW": -1.19, "RPBE": -0.7}, "in_rev-vdW-DF2": {"copies_by_their_bonds": {"N to 1 Si and 1 Ta": 3}, "bonds_to_the_slab_Å": {"N–Si": "1.82", "N–Ta": "2.32"}, "to_the_nearest_other_copy_Å": "4.80", "mean_bader_charge_e": -0.72, "work_function_eV": 3.72, "largest_move_of_a_slab_atom_Å": 0.18, "the_last_copy's_wavenumbers_cm-1": "179 323 539 570 734 782 1491 3355 3458", "structure_Å": "N -1.27 7.64 1.11; H -0.83 7.07 1.84; H -1.65 8.49 1.53; N 9.82 4.08 1.11; H 10.25 3.50 1.84; H 9.43 4.93 1.53; N 6.59 0.52 1.11; H 7.03 -0.05 1.84; H 6.21 1.37 1.53"}}, {"copies": 6, "per_nm²": 3.9, "each_further_copy_eV": {"rev-vdW-DF2": -0.85, "r²SCAN+rVV10": -0.93, "optB88-vdW": -0.86, "RPBE": -0.31, "range": "0.62 eV, 84% of their mean size (0.08 eV without RPBE)", "signs": "agree"}, "mean_of_all_copies_eV": {"rev-vdW-DF2": -1.01, "r²SCAN+rVV10": -1.12, "optB88-vdW": -1.02, "RPBE": -0.51}, "in_rev-vdW-DF2": {"copies_by_their_bonds": {"N to 1 Si and 1 Ta": 6}, "bonds_to_the_slab_Å": {"N–Si": "1.82 to 1.84", "N–Ta": "2.34 to 2.35"}, "to_the_nearest_other_copy_Å": "3.48", "mean_bader_charge_e": -0.74, "work_function_eV": 2.95, "largest_move_of_a_slab_atom_Å": 0.19, "the_last_copy's_wavenumbers_cm-1": "218 308 509 578 736 796 1481 3280 3423", "structure_Å": "N -1.27 7.63 1.12; H -0.82 7.09 1.86; H -1.60 8.53 1.48; N 6.60 0.51 1.12; H 7.04 -0.03 1.86; H 6.26 1.41 1.48; N 9.82 4.07 1.12; H 10.26 3.53 1.86; H 9.48 4.97 1.48; N 9.77 8.76 0.72; H 8.82 9.04 0.97; H 10.27 8.45 1.55; N 3.33 1.64 0.72; H 2.37 1.93 0.97; H 3.83 1.33 1.55; N 6.55 5.20 0.72; H 5.60 5.49 0.97; H 7.05 4.89 1.55"}}, {"copies": 9, "per_nm²": 5.9, "mean_of_all_copies_eV": {"rev-vdW-DF2": -0.88, "r²SCAN+rVV10": -0.98, "optB88-vdW": -0.92, "RPBE": -0.41}, "in_rev-vdW-DF2": {"copies_by_their_bonds": {"N to 1 Si and 1 Ta": 7, "N to 1 Si": 2}, "bonds_to_the_slab_Å": {"N–Si": "1.76 to 1.84", "N–Ta": "2.33 to 2.37"}, "to_the_nearest_other_copy_Å": "2.75 to 3.59", "mean_bader_charge_e": -0.75, "work_function_eV": 2.67, "largest_move_of_a_slab_atom_Å": 1.19, "the_last_copy_is_bonded": "N to 1 Si", "the_last_copy's_wavenumbers_cm-1": "116 135 303 474 577 777 1499 3375 3473", "structure_Å": "N 1.35 6.89 0.92; H 2.00 7.61 1.24; H 0.74 6.68 1.72; N 9.76 8.76 0.70; H 8.80 9.05 0.95; H 10.25 8.45 1.54; N 6.54 5.20 0.72; H 5.59 5.48 0.98; H 7.05 4.89 1.55; N 3.34 1.69 0.72; H 2.37 1.97 0.95; H 3.82 1.36 1.56; N -1.40 7.77 1.11; H -1.13 7.35 2.00; H -1.77 8.72 1.27; N 2.94 5.00 2.12; H 3.50 4.16 2.21; H 2.33 5.10 2.93; N 6.69 0.45 1.11; H 6.39 1.34 1.53; H 7.17 -0.12 1.81; N 9.81 4.06 1.11; H 9.47 4.95 1.48; H 10.27 3.53 1.86; N 4.96 9.44 1.88; H 5.26 10.26 2.42; H 5.43 8.60 2.24"}}, {"copies": 12, "per_nm²": 7.9, "mean_of_all_copies_eV": {"rev-vdW-DF2": -0.83, "r²SCAN+rVV10": -0.92, "optB88-vdW": -0.88, "RPBE": -0.34}, "in_rev-vdW-DF2": {"copies_by_their_bonds": {"N to 1 Si and 1 Ta": 9, "N to 1 Si": 3}, "bonds_to_the_slab_Å": {"N–Si": "1.76 to 1.84", "N–Ta": "2.35 to 2.38"}, "to_the_nearest_other_copy_Å": "2.75 to 3.32", "mean_bader_charge_e": -0.77, "work_function_eV": 2.37, "largest_move_of_a_slab_atom_Å": 1.18, "the_last_copy_is_bonded": "N to 1 Si", "the_last_copy's_wavenumbers_cm-1": "131 198 271 463 607 804 1519 3397 3489", "structure_Å": "N 12.42 3.34 0.92; H 13.07 4.08 1.23; H 11.83 3.13 1.74; N 1.34 6.90 0.92; H 1.99 7.64 1.23; H 0.74 6.69 1.74; N -0.29 1.45 2.13; H 0.29 0.61 2.20; H -0.96 1.46 2.91; N 9.76 8.81 0.70; H 8.79 9.09 0.93; H 10.23 8.48 1.54; N 6.54 5.25 0.70; H 5.57 5.53 0.93; H 7.01 4.92 1.54; N 3.31 1.69 0.70; H 2.35 1.97 0.93; H 3.79 1.36 1.54; N -1.41 7.80 1.09; H -1.13 7.40 2.00; H -1.77 8.75 1.23; N 2.93 5.01 2.13; H 3.51 4.17 2.20; H 2.27 5.02 2.91; N 6.45 0.68 1.09; H 6.09 1.64 1.22; H 6.73 0.29 2.00; N 9.20 -0.22 0.92; H 8.60 -0.43 1.74; H 9.85 0.52 1.23; N 9.67 4.24 1.09; H 9.31 5.19 1.23; H 9.95 3.85 2.00; N 6.15 8.57 2.13; H 5.49 8.58 2.91; H 6.73 7.73 2.20"}}, {"copies": 15, "per_nm²": 9.8, "mean_of_all_copies_eV": {"rev-vdW-DF2": -0.66, "r²SCAN+rVV10": -0.72, "optB88-vdW": -0.71, "RPBE": -0.16}, "in_rev-vdW-DF2": {"copies_by_their_bonds": {"N to 1 Si and 1 Ta": 7, "N to 1 Si": 6, "N to 2 Ta": 1, "N to 2 Si": 1}, "bonds_to_the_slab_Å": {"N–Si": "1.76 to 1.96", "N–Ta": "2.28 to 2.38"}, "to_the_nearest_other_copy_Å": "2.68 to 3.36", "mean_bader_charge_e": -0.76, "work_function_eV": 2.39, "largest_move_of_a_slab_atom_Å": 1.17, "the_last_copy_is_bonded": "N to 2 Si", "the_last_copy's_wavenumbers_cm-1": "220 401 452 616 850 977 1498 3240 3346", "structure_Å": "N 6.60 5.21 0.70; H 7.12 4.89 1.53; H 5.63 5.43 0.97; N 1.32 10.19 1.85; H 1.69 11.01 2.34; H 0.57 9.77 2.40; N 9.28 2.84 1.81; H 9.76 3.60 2.31; H 8.46 2.56 2.35; N 4.29 10.49 0.92; H 3.53 10.10 1.49; H 4.75 11.21 1.50; N 3.54 1.76 0.73; H 4.12 1.40 1.50; H 2.60 2.00 1.08; N 2.70 5.04 2.12; H 3.52 4.46 2.27; H 2.48 5.60 2.94; N 9.92 5.75 0.77; H 9.05 5.35 1.13; H 10.37 6.20 1.56; N -2.37 10.00 0.86; H -1.95 9.13 1.20; H -2.52 10.66 1.63; N 12.43 3.63 0.95; H 11.86 3.40 1.77; H 13.03 4.42 1.24; N 6.11 8.80 2.07; H 6.65 7.93 2.13; H 5.47 8.85 2.87; N 1.20 6.99 0.91; H 1.74 7.72 1.40; H 0.46 6.65 1.54; N 14.57 2.09 2.14; H 15.20 2.88 2.26; H 14.05 1.96 3.02; N 9.52 8.72 0.74; H 9.92 8.48 1.65; H 8.50 8.87 0.82; N -1.73 6.58 1.86; H -1.43 7.38 2.43; H -2.27 5.94 2.45; N 12.19 0.96 1.10; H 11.30 1.37 1.42; H 12.43 0.20 1.75"}}, {"copies": 18, "per_nm²": 11.8, "mean_of_all_copies_eV": {"rev-vdW-DF2": -0.55, "r²SCAN+rVV10": -0.6, "optB88-vdW": -0.59, "RPBE": -0.02}, "in_rev-vdW-DF2": {"copies_by_their_bonds": {"N to 1 Si": 7, "N to 1 Si and 1 Ta": 6, "N to 2 Si": 3, "N to 2 Ta": 2}, "bonds_to_the_slab_Å": {"N–Si": "1.79 to 1.94", "N–Ta": "2.27 to 2.38"}, "to_the_nearest_other_copy_Å": "2.61 to 3.05", "mean_bader_charge_e": -0.76, "work_function_eV": 2.23, "largest_move_of_a_slab_atom_Å": 1.1, "the_last_copy_is_bonded": "N to 2 Si", "the_last_copy's_wavenumbers_cm-1": "282 447 535 641 917 970 1519 3108 3307", "structure_Å": "N 6.58 5.20 0.76; H 7.13 4.93 1.57; H 5.62 5.41 1.07; N 1.42 10.02 1.80; H 1.81 10.85 2.27; H 0.62 9.70 2.35; N 9.44 2.93 1.78; H 9.76 3.77 2.26; H 8.75 2.47 2.38; N 4.47 10.69 1.00; H 3.78 10.38 1.70; H 4.95 11.48 1.44; N 3.73 2.65 1.54; H 4.00 1.74 1.93; H 2.78 2.83 1.88; N 3.32 5.62 2.09; H 3.81 4.71 2.17; H 2.79 5.77 2.96; N 9.93 5.76 0.78; H 9.05 5.38 1.14; H 10.36 6.23 1.58; N -2.21 10.40 0.92; H -1.69 9.67 1.41; H -2.24 11.26 1.47; N 12.38 3.60 0.98; H 11.66 3.29 1.65; H 12.86 4.36 1.46; N 6.52 9.13 2.12; H 7.11 8.29 2.14; H 5.99 9.17 2.99; N 1.26 7.15 0.95; H 1.69 7.96 1.41; H 0.55 6.82 1.61; N 0.07 2.10 2.18; H 0.66 1.28 2.29; H -0.50 2.19 3.02; N 9.79 8.74 0.72; H 10.23 8.47 1.61; H 8.80 8.99 0.89; N -1.68 6.57 1.85; H -1.39 7.41 2.37; H -2.31 6.02 2.45; N 12.02 0.99 0.96; H 11.15 1.50 1.14; H 12.11 0.24 1.68; N 6.69 2.20 0.73; H 5.80 1.82 1.06; H 7.09 2.68 1.54; N 4.13 8.11 0.93; H 4.21 7.36 1.65; H 3.25 8.60 1.07; N 0.94 4.55 0.88; H 0.05 5.07 0.90; H 0.93 3.88 1.67"}}, {"copies": 21, "per_nm²": 13.8, "mean_of_all_copies_eV": {"rev-vdW-DF2": -0.39, "r²SCAN+rVV10": -0.43, "optB88-vdW": -0.44, "RPBE": 0.17}, "in_rev-vdW-DF2": {"copies_by_their_bonds": {"N to 1 Si": 9, "N to 1 Si and 1 Ta": 6, "N to 2 Si": 4, "N to 2 Ta": 2}, "bonds_to_the_slab_Å": {"N–Si": "1.77 to 1.94", "N–Ta": "2.23 to 2.34"}, "to_the_nearest_other_copy_Å": "2.50 to 3.03", "mean_bader_charge_e": -0.77, "work_function_eV": 2.22, "largest_move_of_a_slab_atom_Å": 1.35, "the_last_copy_is_bonded": "N to 2 Ta", "the_last_copy's_wavenumbers_cm-1": "311 376 436 623 718 838 1502 3318 3381", "structure_Å": "N 9.32 3.06 1.74; H 9.67 3.88 2.23; H 8.68 2.55 2.35; N 1.40 10.06 1.79; H 1.73 10.89 2.29; H 0.62 9.66 2.33; N 8.98 0.16 0.97; H 8.29 -0.16 1.65; H 9.49 0.92 1.43; N 2.63 0.13 0.86; H 3.22 -0.40 1.51; H 2.66 1.11 1.18; N 3.34 5.77 2.14; H 4.27 5.34 2.21; H 2.85 5.69 3.03; N 10.01 5.76 0.72; H 9.13 5.40 1.09; H 10.47 6.20 1.52; N 11.80 1.20 0.86; H 10.99 1.79 0.61; H 11.61 0.73 1.75; N 7.69 7.02 2.02; H 7.61 6.22 2.66; H 8.50 7.58 2.32; N 4.03 8.22 0.86; H 4.07 7.56 1.66; H 3.14 8.73 0.92; N 1.07 4.53 0.98; H 0.17 4.99 1.17; H 1.15 3.79 1.70; N 6.14 9.44 2.31; H 6.59 8.54 2.56; H 5.43 9.65 3.02; N 12.27 3.74 0.93; H 12.80 4.47 1.41; H 11.57 3.43 1.62; N -3.84 10.47 2.64; H -2.96 10.49 3.16; H -4.61 10.14 3.22; N -0.24 2.41 2.28; H 0.27 1.58 2.63; H -0.86 2.76 3.01; N 8.61 9.84 0.92; H 8.02 9.89 1.77; H 8.58 8.85 0.63; N 1.28 7.15 0.93; H 1.72 7.93 1.44; H 0.57 6.80 1.58; N -1.53 6.44 1.84; H -1.29 7.31 2.32; H -2.18 5.93 2.44; N -3.55 8.59 0.59; H -3.73 8.22 1.54; H -2.52 8.55 0.50; N 3.69 2.68 1.43; H 4.16 1.99 2.02; H 3.57 3.55 1.96; N 6.57 5.17 0.56; H 5.55 5.31 0.48; H 6.77 4.75 1.48; N 6.68 2.24 0.68; H 5.79 1.86 1.01; H 7.10 2.69 1.49"}}, {"copies": 22, "per_nm²": 14.4, "mean_of_all_copies_eV": {"rev-vdW-DF2": -0.34, "r²SCAN+rVV10": -0.39, "optB88-vdW": -0.4, "RPBE": 0.22}, "in_rev-vdW-DF2": {"copies_by_their_bonds": {"N to 1 Si and 1 Ta": 9, "N to 1 Si": 9, "H to 1 Ta; N to 1 Si and 2 Ta": 2, "N to 2 Si": 2}, "bonds_to_the_slab_Å": {"H–Ta": "2.13 to 2.23", "N–Si": "1.79 to 2.26", "N–Ta": "2.24 to 2.62"}, "to_the_nearest_other_copy_Å": "2.53 to 3.04", "mean_bader_charge_e": -0.77, "work_function_eV": 2.37, "largest_move_of_a_slab_atom_Å": 1.66, "the_last_copy_is_bonded": "N to 1 Si", "the_last_copy's_wavenumbers_cm-1": "189 253 381 537 631 830 1514 3297 3421", "structure_Å": "N -3.61 10.50 0.10; H -2.97 9.73 -0.22; H -3.34 10.88 1.01; N 8.52 6.45 0.56; H 9.00 5.57 0.75; H 8.52 7.07 1.39; N -0.89 7.22 1.31; H -1.28 7.90 1.97; H -0.16 6.72 1.85; N 3.74 -0.11 1.13; H 3.63 0.72 1.74; H 3.07 -0.80 1.48; N 9.88 3.78 1.24; H 9.58 4.51 1.91; H 10.51 3.21 1.85; N -0.26 2.01 0.79; H 0.62 2.32 1.22; H -0.51 1.14 1.30; N 1.11 9.34 2.77; H 0.77 8.47 3.20; H 1.07 10.11 3.45; N 5.71 9.86 2.15; H 4.84 9.53 2.59; H 6.11 10.55 2.79; N 0.85 4.80 0.70; H -0.14 5.08 0.71; H 1.02 4.27 1.56; N 5.92 6.56 1.41; H 6.10 7.51 1.78; H 6.14 5.90 2.17; N 11.74 2.04 2.27; H 11.49 1.26 1.65; H 12.28 1.66 3.05; N 13.41 3.97 2.75; H 12.88 3.73 3.59; H 13.53 4.98 2.77; N 7.15 3.74 1.09; H 7.36 4.62 1.58; H 6.42 3.28 1.65; N 2.92 2.81 1.82; H 3.76 2.74 2.40; H 2.12 2.53 2.39; N 1.70 6.52 2.57; H 1.81 5.56 2.92; H 2.23 7.14 3.18; N 6.48 0.44 0.99; H 5.88 1.24 0.75; H 6.91 0.67 1.90; N 3.43 8.07 1.06; H 3.04 8.88 1.57; H 4.15 7.64 1.65; N 3.36 5.62 0.44; H 4.27 6.02 0.75; H 3.18 4.82 1.06; N 8.30 1.93 2.72; H 8.26 2.62 3.47; H 9.00 1.23 3.00; N 4.65 3.47 -0.04; H 5.24 2.60 -0.18; H 4.86 3.93 0.85; N -3.45 7.64 0.97; H -3.18 8.58 1.28; H -3.93 7.19 1.76; N 8.73 9.69 1.80; H 9.41 9.32 2.46; H 7.77 9.46 2.10"}}, {"copies": 24, "per_nm²": 15.7, "mean_of_all_copies_eV": {"rev-vdW-DF2": -0.3, "r²SCAN+rVV10": -0.35, "optB88-vdW": -0.37, "RPBE": 0.27}, "in_rev-vdW-DF2": {"copies_by_their_bonds": {"N to 1 Si": 10, "N to 1 Si and 1 Ta": 7, "H to 1 Ta; N to 1 Si and 2 Ta": 4, "N to 2 Si": 3}, "bonds_to_the_slab_Å": {"H–Ta": "2.13 to 2.23", "N–Si": "1.77 to 1.96", "N–Ta": "2.32 to 2.72"}, "to_the_nearest_other_copy_Å": "2.50 to 2.77", "mean_bader_charge_e": -0.78, "work_function_eV": 2.12, "largest_move_of_a_slab_atom_Å": 1.53, "the_last_copy_is_bonded": "N to 1 Si", "the_last_copy's_wavenumbers_cm-1": "224 269 341 492 662 808 1531 3313 3405", "structure_Å": "N 4.52 3.48 0.09; H 5.17 2.66 0.00; H 4.65 3.85 1.04; N 4.36 10.44 1.09; H 3.74 9.83 1.62; H 4.61 11.15 1.81; N -0.07 10.25 0.71; H -0.77 10.25 1.48; H 0.40 9.29 0.85; N 0.73 12.44 2.36; H 0.10 11.98 3.03; H 1.49 12.80 2.96; N 8.79 2.08 2.81; H 8.09 1.56 3.33; H 9.34 2.64 3.45; N 7.26 3.87 1.09; H 7.51 4.77 1.51; H 6.44 3.54 1.62; N 2.60 2.67 1.83; H 3.51 2.61 2.32; H 1.99 2.01 2.31; N 3.36 7.86 0.75; H 3.06 8.84 0.64; H 3.95 7.71 1.59; N -3.13 10.49 0.14; H -2.58 9.61 0.00; H -2.94 10.88 1.07; N -1.30 7.56 1.09; H -1.84 8.39 1.39; H -0.66 7.37 1.87; N 9.95 3.78 1.18; H 9.70 4.54 1.82; H 10.67 3.28 1.73; N 2.77 5.43 0.72; H 3.65 5.70 1.18; H 2.47 4.60 1.24; N 11.46 0.56 0.80; H 10.90 1.42 0.69; H 12.03 0.62 1.65; N 1.32 6.82 2.58; H 1.82 6.14 3.15; H 1.38 7.73 3.05; N 5.65 6.15 1.85; H 6.50 6.18 2.44; H 5.10 5.38 2.25; N 6.41 8.95 2.23; H 6.22 9.58 3.01; H 5.97 8.04 2.44; N -4.06 7.04 1.14; H -4.18 7.87 1.74; H -4.77 6.38 1.48; N -0.28 1.81 0.70; H 0.61 2.06 1.13; H -0.58 0.98 1.24; N 0.27 4.25 0.78; H 0.11 5.27 0.70; H 0.85 4.04 1.61; N 9.24 9.79 1.83; H 10.01 9.81 2.50; H 8.40 9.35 2.23; N 12.55 3.02 2.56; H 13.15 2.44 3.16; H 12.12 3.77 3.10; N 7.60 7.08 0.15; H 8.26 6.27 -0.04; H 7.79 7.54 1.05; N 11.87 5.81 2.93; H 11.50 6.60 3.48; H 12.81 5.63 3.29; N 1.90 9.95 2.55; H 2.67 10.24 3.17; H 1.10 9.83 3.19"}}], "denser_layers": "With 25 copies PET-MAD's relaxations left no such layer: two copies came within bonding distance (19 starts); one of the slab's atoms left its site (12 starts); a copy broke up (1 start). DFT didn't try that count. So the last row is where the search ended, and a real layer may saturate before or after it.", "unevenness": "In rev-vdW-DF2 these counts lie above patches of a thinner and a denser layer: 21 (0.47 eV a cell), 22 (0.70 eV a cell). Either the copies gather into islands, or the denser layer rebuilds the face, or the cell or the search missed a lower arrangement.", "whether_the_methods_agree_on_further_copies": {"margin_eV": 0.05, "on_each_member's_sign": {"agree": 3, "disagree": 0}, "on_each_pair's_order": {"agree": 3, "disagree": 0}}, "doubts": ["Some of these results are doubtful; see the notes after them."], "notes_on_the_results": {"doubts": ["With 9, 12, 15, 18, 21, 22, 24 in the cell, atoms of the slab move by up to 1.7 Å, which the listed structures don't show. So those energies include a lifting of atoms or a rebuilding of the face, which wasn't searched for itself. They can lie several eV a cell above the lowest, so no further copy's energy is listed between such a row and the next."]}, "run_times": ["a search for a fragment's layers with the learned potential PET-MAD (168 atoms): 8,422 s on 16 vCPUs (AMD EPYC).", "anneals by molecular dynamics, and relaxations with a learned potential, and not DFT, 10 runs (90 to 159 atoms): 93 to 117 s each on one shared H100.", "relaxations with a learned potential, and not DFT, 10 runs (90 to 159 atoms): 1 to 3 s each on one shared H100.", "rev-vdW-DF2 relaxation of a slab in our DFT code, 42 runs (87 to 159 atoms): 36 to 562 s each on 16 vCPUs (AMD EPYC, Intel Xeon).", "rev-vdW-DF2 single point on a slab in our DFT code, with a search for lower electronic states, 12 runs (87 to 159 atoms): 24 to 522 s each on 16 vCPUs (AMD EPYC).", "r²SCAN+rVV10 single point on a slab in our DFT code, with a search for lower electronic states, 11 runs (87 to 159 atoms): 135 to 344 s each on 16 vCPUs (AMD EPYC, Intel Xeon).", "optB88-vdW single point on a slab in our DFT code, with a search for lower electronic states, 11 runs (87 to 159 atoms): 43 to 133 s each on 16 vCPUs (AMD EPYC).", "RPBE single point on a slab in our DFT code, with a search for lower electronic states, 11 runs (87 to 159 atoms): 48 to 104 s each on 16 vCPUs (AMD EPYC, Intel Xeon).", "rev-vdW-DF2 force constants of an adsorbate by finite differences in our DFT code, 10 runs (90 to 159 atoms): 491 to 635 s each on 16 vCPUs (AMD EPYC)."]}